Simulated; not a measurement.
{"film": "amorphous La₂Si₂O₇", "gas": "HCl", "bond": "Si–O", "reaction": "Si–O + HCl → Si–Cl + H–O", "method": "Plane-wave PAW DFT in VASP 6.6.1, at Γ, in fixed periodic cells with one molecule and no spin. The learned potential PET-MAD, with D3(BJ), proposed paths from each bond's roomiest sides, chose the bonds that DFT repeats, and chose the optimiser's steps. r²SCAN+rVV10 converged every minimum and saddle on its own forces at 400 eV, and relaxed down both sides of each saddle. Vibrations, and the energies that an outcome or a doubt quotes, are also at those settings. The other energies are single points at those structures, at 600 eV and with harder PAW datasets for most non-metals, in r²SCAN+rVV10, r²SCAN, rev-vdW-DF2 and PBE0-D3(BJ), of which the last three may prefer other structures. The top and the products were also tried as a triplet and with opposed spins, in r²SCAN+rVV10.", "cells": "The film is modelled by 6 periodic cells, with no surface, which were chosen from 8 for a low energy, a wide gap and few dangling bonds. First the learned potential PET-MAD-S 1.6 quenched them from the melt at a median of about 70 K/ps, with springs to keep hot anions from pairing. r²SCAN, in an earlier build of our DFT code, then aged each by keeping whichever of over 100 local disturbances lowered it, and r²SCAN+rVV10 relaxed it to zero stress. This record uses 3 of them, with their atoms relaxed again in VASP.", "atoms_in_a_cell": {"La": 20, "O": 70, "Si": 20}, "check_against_measurements": "These reactions missed our check against the literature, which is thin, and covers only H₂O and H₂ at Si–O, Ge–O, Si–Si and Si–N. With zero-point energies, r²SCAN+rVV10's lowest energies of reaction were 0.5 to 1.6 eV under four measured enthalpies, in silica, a sodium silicate and amorphous silicon, with one sign right. That mean error of 1.1 eV, or 530% of their size, misses both our first mark of 35% and the looser 0.3 eV that replaced it. Looking afterwards, we found each measured value between our lowest and typical ones, so these quickly made cells' most strained bonds are probably weaker than those that such measurements see. Only two of three measured orders were right, as H₂ came out harder to free from silicon than from its nitride. Two barriers met their mark of 25% on average, which says little: H₂'s release from silicon was 36% too high, and SiO₂'s typical barrier for H₂O matched a value that a model only extrapolates from the growth of cracks.", "known_errors": "In 14 such reactions of small molecules, all four functionals put the top too low against CCSD(T), by 0.16 to 0.23 eV on average (12 to 18%). So their agreement doesn't bound the error, and a rate may be 10³ to 10⁴ times too high at 25 °C, though tunnelling would raise the true one. Their energies of reaction were 0.03 to 0.05 eV off (4 to 8%). At 26 bonds in films, none of them a sulphide or selenide, our second DFT code agreed in r²SCAN+rVV10 to about 0.01 eV (1 to 2%). So did a 2×2×2 mesh, but for In₂O₃ and silicon's Si–Si, where it was 0.05 to 0.08 eV higher (3 to 13%). The search can miss the molecule's lowest pose near a bond, which leaves a barrier too low. The rest is by the learned potential. In a cell twice as wide, tops moved by 0.05 eV on average (3%) and products by 0.08 eV (13%), mostly down. The choice of random bonds leaves a typical value unsure by about 0.2 eV (11% of a top, and 27% of an energy of reaction), and a lowest value depends on these cells' few most strained bonds. The search is less sure in a film with a metal. In three of six such cases, twice the effort found a top or products 0.3 to 0.4 eV lower (about half the lowest values' mean size). It moved medians by up to 0.4 eV (45% of their mean size) for H₂O, and by up to 1.9 eV (160%) for HBr in Al₂O₃, so a large molecule's typical values in a dense film mean little.", "definitions": "The molecule H–Y splits across one of the film's bonds M–X, to give M–Y and X–H. Here M is Si, X is O, and Y is the molecule's Cl. In a silicate X may have no second Si, so that the reaction there cuts no bridge between two Si. Energies over the free gas include the strain of making room in a cell of fixed volume, which a surface would spare, and which can outweigh the bonds' own energies in a dense film or for a large molecule. The molecule reacts alone, inside the film. A second molecule, a surface, a charge or a radical can lower the barrier greatly. Other reactions, as where H goes to an atom that isn't bonded to M, weren't searched, and may be easier or end lower. These products too may lie lower once they have moved further apart. The top is the path's highest saddle, and the barrier counts from the lowest minimum found before it, which is usually the intact molecule near the bond or bound to M. Its way through the film to that minimum isn't included, and may be the slower step. The potential also proposed other forms of the molecule and of the products near the path's two ends, and the ways between those and the path weren't followed. The energy of reaction is that of the products' lowest form found. Where the film relaxed lower once the gas was taken away, energies count from that. Rates are for one bond, by harmonic transition-state theory, with no tunnelling or back reaction. Only the molecule, M, X and X's own H vibrate, none more softly than 60 cm⁻¹. A prefactor goes with the barrier as given, and so holds the zero-point term. The rate at 1 bar is the rate once there times the chance that a molecule is there, in equilibrium with an ideal gas, and free energies have each gas at 1 bar. The film needn't last at these temperatures.", "search": "The cells have 240 such bonds. The potential searched 24 at random, and 24 more whose tops or products were their cell's lowest in a quicker look at the rest. At the random ones it found products that didn't last at 20, a saddle at 2 and no path at 2. Those counts aren't DFT's.", "summary_eV": {"the lowest top over the free gas": {"note": "Of the 5 bonds studied, the molecule falls apart with no barrier once it's put there at 3 and splits at another bond first at 1. The lowest start with no barrier lies about 1.2 eV over the free gas, in r²SCAN+rVV10."}, "the barrier at the bond with the lowest top": {"note": "Of the 5 bonds studied, the molecule falls apart with no barrier once it's put there at 3 and splits at another bond first at 1."}, "the lowest energy of reaction": {"r²SCAN+rVV10": -0.06, "r²SCAN": 0.29, "rev-vdW-DF2": 0.07, "PBE0-D3(BJ)": -0.09, "note": "With the gas taken from the path's start, the film relaxes to a form 0.98 eV over its first, so energies over the bare film may be too high by as much."}, "a typical top over the free gas": {"note": "Of the 2 typical bonds studied, the molecule splits at another bond first at 1."}, "a typical barrier": {"note": "Of the 2 typical bonds studied, the molecule splits at another bond first at 1."}, "a typical energy of reaction": {"r²SCAN+rVV10": 1.94, "r²SCAN": 2.33, "rev-vdW-DF2": 2.07, "PBE0-D3(BJ)": 1.94, "note": "It's over 2 bonds. The potential found a path of this reaction's own at only 2 of 24 random bonds. A doubt at one of them: With the gas taken from the path's start, the film relaxes to a form 0.27 eV over its first, so energies over the bare film may be too high by as much, and the barrier off by as much."}}, "methods_agree_on": {"the sign of the lowest energy of reaction": false, "the sign of a typical energy of reaction": true, "the order of their energies of reaction": false}, "bonds": [{"cell": 1, "atoms_M_and_X": [92, 61], "chosen_for": "a low top", "outcome": "Once put beside the bond, the molecule falls apart with no barrier. It was let go from a structure that the potential had relaxed with the molecule held together, which is no minimum, and which r²SCAN+rVV10 at 400 eV puts about 1.2 eV over the free gas. M and X stay bonded in the products.", "over_the_free_gas_and_the_bare_film_eV": {"products": {"r²SCAN+rVV10": 0.06, "r²SCAN": 0.39, "rev-vdW-DF2": 0.29, "PBE0-D3(BJ)": -0.15}}, "r²SCAN+rVV10": {"zero-point_energies_to_add_eV": {"products": 0.16}, "bare_film": {"M's_neighbours_Å": "O 1.61, O 1.61, O 1.64, O 1.65", "X's_neighbours_Å": "Si 1.61, La 2.42, La 2.48", "angles_at_X_from_M_degrees": [99, 109], "distances_Å": {"M–X": 1.61}, "Bader_charges": {"M": 3.21, "X": -1.52}, "gap_at_Γ_eV": {"r²SCAN+rVV10": 4.9, "PBE0-D3(BJ)": 6.96}}, "products": {"distances_Å": {"M–X": 1.71, "M–Y": 2.35, "Y–H": 2.51, "X–H": 1.0}, "Bader_charges": {"M": 3.18, "X": -1.49, "Y": -0.76, "H": 0.67}, "Y's_neighbours_Å": "Si 2.35, La 2.98, La 3.03", "other_bonds_changed": {"made": {"La–O": 5, "La–Cl(Y)": 2}, "parted": {"La–O": 5}}, "gap_at_Γ_eV": {"r²SCAN+rVV10": 4.65, "PBE0-D3(BJ)": 6.7}}, "atoms_about_M_in_the_products_Å": "Si(M) 0.00 0.00 0.00; O 0.06 0.15 -1.61; O -0.69 1.42 0.56; O 1.56 0.48 0.42; O(X) 0.44 -1.61 0.37; H(H) -0.20 -2.32 0.07; Cl(Y) -2.20 -0.81 0.14; Si -1.00 1.80 2.15; La 2.86 -0.99 -0.94; La -1.93 -0.38 -2.80; O -0.93 -2.71 -2.47; O -1.11 -3.65 -0.19; La 1.37 -2.50 2.58; O -0.85 -3.40 2.41; Si -1.79 -4.00 1.27; Si -1.76 -3.89 -1.67; O -4.11 -0.72 -1.97", "rates": {"25 °C": {"free_energy_of_reaction_eV": 0.66}, "400 °C": {"free_energy_of_reaction_eV": 1.26}, "900 °C": {"free_energy_of_reaction_eV": 2.04}}}, "doubts": ["Some of these results are doubtful; see the notes after them."], "notes_on_the_results": {"doubts": ["With the gas taken from the path's start, the film relaxes to a form 0.54 eV over its first, so energies over the bare film may be too high by as much."]}}, {"cell": 1, "atoms_M_and_X": [93, 35], "chosen_for": "being typical", "outcome": "By DFT, the molecule splits at another bond first, so only these products are given, as DFT relaxed them from the potential's.", "over_the_free_gas_and_the_bare_film_eV": {"products": {"r²SCAN+rVV10": 1.26, "r²SCAN": 1.63, "rev-vdW-DF2": 1.4, "PBE0-D3(BJ)": 1.17}}, "r²SCAN+rVV10": {"zero-point_energies_to_add_eV": {"products": 0.16}, "bare_film": {"M's_neighbours_Å": "O 1.61, O 1.63, O 1.65, O 1.66", "X's_neighbours_Å": "Si 1.65, Si 1.66", "angles_at_X_from_M_degrees": [118], "distances_Å": {"M–X": 1.66}, "Bader_charges": {"M": 3.21, "X": -1.65}, "gap_at_Γ_eV": {"r²SCAN+rVV10": 4.9, "PBE0-D3(BJ)": 6.96}}, "products": {"distances_Å": {"M–X": 3.24, "M–Y": 2.13, "Y–H": 2.84, "X–H": 1.0}, "Bader_charges": {"M": 3.14, "X": -1.5, "Y": -0.77, "H": 0.68}, "Y's_neighbours_Å": "Si 2.13, La 2.99, La 3.41", "other_bonds_changed": {"made": {"La–O": 3, "La–Cl(Y)": 1, "La–O(X)": 1}, "parted": {"La–O": 3}}, "gap_at_Γ_eV": {"r²SCAN+rVV10": 4.82, "PBE0-D3(BJ)": 6.92}}, "atoms_about_M_in_the_products_Å": "Si(M) 0.00 0.00 0.00; O 0.77 0.34 -1.32; O -1.39 -0.76 -0.14; O -0.08 1.35 0.92; Cl(Y) 1.31 -1.29 1.09; H(H) -0.03 0.89 2.33; Si -0.73 2.73 0.25; O(X) -0.15 0.42 3.21; La 2.90 -0.60 -1.35; O -1.09 -1.87 2.73; Si -1.57 -0.46 3.42; O -2.85 0.12 2.68; Si -1.40 3.47 3.00; O 0.20 3.53 3.30; La 1.17 -1.61 4.47; O -2.01 2.41 4.02; O 2.32 0.59 4.57; O -1.50 -0.63 5.01; La 0.29 1.83 5.16", "rates": {"25 °C": {"free_energy_of_reaction_eV": 1.87}, "400 °C": {"free_energy_of_reaction_eV": 2.48}, "900 °C": {"free_energy_of_reaction_eV": 3.27}}}}, {"cell": 1, "atoms_M_and_X": [99, 26], "chosen_for": "a low top", "outcome": "Once put beside the bond, the molecule falls apart with no barrier. It was let go from a structure that the potential had relaxed with the molecule held together, which is no minimum, and which r²SCAN+rVV10 at 400 eV puts about 1.9 eV over the free gas. M and X stay bonded in the products.", "over_the_free_gas_and_the_bare_film_eV": {"products": {"r²SCAN+rVV10": 0.32, "r²SCAN": 0.69, "rev-vdW-DF2": 0.48, "PBE0-D3(BJ)": 0.23}}, "r²SCAN+rVV10": {"zero-point_energies_to_add_eV": {"products": 0.18}, "bare_film": {"M's_neighbours_Å": "O 1.60, O 1.60, O 1.64, O 1.71", "X's_neighbours_Å": "Si 1.60, La 2.49, La 2.53", "angles_at_X_from_M_degrees": [95, 116], "distances_Å": {"M–X": 1.6}, "Bader_charges": {"M": 3.18, "X": -1.52}, "gap_at_Γ_eV": {"r²SCAN+rVV10": 4.9, "PBE0-D3(BJ)": 6.96}}, "products": {"distances_Å": {"M–X": 1.69, "M–Y": 2.65, "Y–H": 2.49, "X–H": 0.98}, "Bader_charges": {"M": 3.18, "X": -1.47, "Y": -0.74, "H": 0.65}, "Y's_neighbours_Å": "La 2.79, La 2.92, La 3.04", "other_bonds_changed": {"made": {"La–Cl(Y)": 3, "La–O": 1}, "parted": {"La–O": 1}}, "gap_at_Γ_eV": {"r²SCAN+rVV10": 4.43, "PBE0-D3(BJ)": 6.55}}, "atoms_about_M_in_the_products_Å": "Si(M) 0.00 0.00 0.00; O -1.17 1.00 0.37; O 0.17 -0.81 -1.43; O 1.42 0.84 -0.24; O(X) 0.57 -0.78 1.39; H(H) -0.12 -1.20 1.93; Cl(Y) -1.52 -2.17 0.11; Si 1.58 2.40 0.16; La 2.28 -2.22 -0.14; O 3.27 -0.64 1.37; La 2.17 0.77 2.99; La -0.81 -2.73 -2.67; O 0.64 -3.69 1.50; O -3.09 -1.38 2.36; O -0.81 -2.41 3.37; Si 0.53 -3.36 3.12; O -4.20 -1.87 -0.54; O 1.73 -2.43 3.66; Si -2.43 -2.67 3.06; La -3.54 -4.09 0.16", "rates": {"25 °C": {"free_energy_of_reaction_eV": 0.95}, "400 °C": {"free_energy_of_reaction_eV": 1.56}, "900 °C": {"free_energy_of_reaction_eV": 2.36}}}}, {"cell": 2, "atoms_M_and_X": [95, 74], "chosen_for": "being typical", "outcome": "The path has 3 saddles. The molecule rests on another atom than M, and the barrier includes its move from there, where it may split more easily. The products' lowest form is 0.07 eV under the path's own end. M and X are still bonded at the path's end, so any barrier to their parting isn't included.", "over_the_free_gas_and_the_bare_film_eV": {"before the top": {"r²SCAN+rVV10": 3.11, "r²SCAN": 3.51, "rev-vdW-DF2": 3.21, "PBE0-D3(BJ)": 3.26}, "top": {"r²SCAN+rVV10": 3.23, "r²SCAN": 3.63, "rev-vdW-DF2": 3.34, "PBE0-D3(BJ)": 3.38}, "products": {"r²SCAN+rVV10": 2.62, "r²SCAN": 3.03, "rev-vdW-DF2": 2.74, "PBE0-D3(BJ)": 2.71}}, "barrier_eV": {"r²SCAN+rVV10": 0.12, "r²SCAN": 0.12, "rev-vdW-DF2": 0.13, "PBE0-D3(BJ)": 0.12}, "r²SCAN+rVV10": {"zero-point_energies_to_add_eV": {"before the top": 0.09, "top": 0.07, "products": 0.16}, "top's_imaginary_wavenumber_with_the_rest_of_the_film_held_per_cm": 454, "each_step's_start,_saddle_and_end_over_the_path's_start,_at_the_search's_settings,_eV": [[0.0, 0.12, -0.81], [-0.81, -0.4, -0.48], [-0.48, -0.16, -0.39]], "bare_film": {"M's_neighbours_Å": "O 1.59, O 1.61, O 1.66, O 1.69", "X's_neighbours_Å": "Si 1.68, Si 1.69, La 2.78", "angles_at_X_from_M_degrees": [90, 135], "distances_Å": {"M–X": 1.69}, "Bader_charges": {"M": 3.2, "X": -1.65}, "gap_at_Γ_eV": {"r²SCAN+rVV10": 4.51, "PBE0-D3(BJ)": 6.59}}, "before the top": {"distances_Å": {"M–X": 1.67, "M–Y": 3.09, "Y–H": 1.34, "X–H": 1.56}, "Bader_charges": {"M": 3.21, "X": -1.62, "Y": -0.45, "H": 0.42}, "Y's_neighbours_Å": "H 1.34, La 2.98, La 3.17, La 3.21", "other_bonds_changed": {"made": {"La–O": 9, "La–Cl(Y)": 3}, "parted": {"La–O": 9, "La–O(X)": 1}}, "gap_at_Γ_eV": {"r²SCAN+rVV10": 4.01, "PBE0-D3(BJ)": 5.99}}, "top": {"distances_Å": {"M–X": 1.66, "M–Y": 3.13, "Y–H": 1.3, "X–H": 2.02}, "Bader_charges": {"M": 3.21, "X": -1.64, "Y": -0.36, "H": 0.36}, "other_bonds_changed": {"made": {"La–O": 10, "La–Cl(Y)": 3}, "parted": {"La–O": 9, "La–O(X)": 1}}, "gap_at_Γ_eV": {"r²SCAN+rVV10": 4.03, "PBE0-D3(BJ)": 6.01}}, "products": {"distances_Å": {"M–X": 2.61, "M–Y": 2.09, "Y–H": 2.88, "X–H": 0.99}, "Bader_charges": {"M": 3.14, "X": -1.48, "Y": -0.77, "H": 0.63}, "Y's_neighbours_Å": "Si 2.09, La 3.06, La 3.34", "other_bonds_changed": {"made": {"La–O": 15, "La–Cl(Y)": 2}, "parted": {"La–O": 8}}, "gap_at_Γ_eV": {"r²SCAN+rVV10": 3.95, "PBE0-D3(BJ)": 5.97}}, "atoms_about_M_at_the_top_Å": "Si(M) 0.00 0.00 0.00; O -0.03 0.93 -1.28; O -0.64 -1.46 -0.35; O -0.87 0.85 1.09; O(X) 1.54 -0.26 0.55; H(H) 1.62 -1.44 -1.09; O 0.09 -1.15 2.49; Si 1.63 -0.74 2.17; Cl(Y) 1.85 -1.04 -2.30; Si -0.37 -3.12 -0.34; O 1.94 0.65 2.89; La 2.66 2.25 1.14; O 1.01 -3.53 -1.04; O 2.61 -2.02 2.22; La 4.71 -1.61 -1.57; O 1.32 -1.76 -4.83; O 4.24 -0.04 -3.27", "rates": {"25 °C": {"log10_prefactor_per_s": 13.0, "log10_rate_once_there_per_s": 11.0, "log10_rate_at_1_bar_per_s": -50.5, "its_range_over_the_methods": [-57.2, -50.5], "free_energy_of_reaction_eV": 3.23}, "400 °C": {"log10_prefactor_per_s": 13.1, "log10_rate_once_there_per_s": 12.2, "log10_rate_at_1_bar_per_s": -19.5, "its_range_over_the_methods": [-22.5, -19.5], "free_energy_of_reaction_eV": 3.82}, "900 °C": {"log10_prefactor_per_s": 13.2, "log10_rate_once_there_per_s": 12.7, "log10_rate_at_1_bar_per_s": -8.8, "its_range_over_the_methods": [-10.5, -8.8], "free_energy_of_reaction_eV": 4.59}}}, "doubts": ["Some of these results are doubtful; see the notes after them."], "notes_on_the_results": {"doubts": ["With the gas taken from the path's start, the film relaxes to a form 0.27 eV over its first, so energies over the bare film may be too high by as much, and the barrier off by as much."]}}, {"cell": 2, "atoms_M_and_X": [109, 45], "chosen_for": "a low top", "no_result": "r²SCAN+rVV10 gave no result here. The molecule split at another bond first."}, {"cell": 3, "atoms_M_and_X": [92, 79], "chosen_for": "low products", "outcome": "Once put beside the bond, the molecule falls apart with no barrier. It was let go from a structure that the potential had relaxed with the molecule held together, which is no minimum, and which r²SCAN+rVV10 at 400 eV puts about 2.6 eV over the free gas. It then stops short of the products, which lie past a saddle lower than that start.", "over_the_free_gas_and_the_bare_film_eV": {"products": {"r²SCAN+rVV10": -0.06, "r²SCAN": 0.29, "rev-vdW-DF2": 0.07, "PBE0-D3(BJ)": -0.09}}, "r²SCAN+rVV10": {"zero-point_energies_to_add_eV": {"products": 0.12}, "each_step's_start,_saddle_and_end_over_the_path's_start,_at_the_search's_settings,_eV": [[-2.12, -1.68, -2.58]], "bare_film": {"M's_neighbours_Å": "O 1.61, O 1.63, O 1.63, O 1.65", "X's_neighbours_Å": "Si 1.63, La 2.52, La 2.85, La 2.85", "angles_at_X_from_M_degrees": [86, 89, 155], "distances_Å": {"M–X": 1.63}, "Bader_charges": {"M": 3.21, "X": -1.57}, "gap_at_Γ_eV": {"r²SCAN+rVV10": 4.59, "PBE0-D3(BJ)": 6.68}}, "products": {"distances_Å": {"M–X": 3.53, "M–Y": 2.13, "Y–H": 2.83, "X–H": 0.97}, "Bader_charges": {"M": 3.16, "X": -1.32, "Y": -0.79, "H": 0.59}, "Y's_neighbours_Å": "Si 2.13, La 2.95, La 3.08, La 3.36", "other_bonds_changed": {"made": {"La–O(X)": 2, "La–Cl(Y)": 2}, "parted": {"La–O(X)": 3}}, "gap_at_Γ_eV": {"r²SCAN+rVV10": 4.77, "PBE0-D3(BJ)": 6.83}}, "atoms_about_M_in_the_products_Å": "Si(M) 0.00 0.00 0.00; O -1.38 -0.73 -0.15; O 1.36 -0.79 -0.26; O 0.01 0.93 1.32; Cl(Y) -0.08 1.39 -1.61; Si 1.20 1.89 1.92; O(X) -2.86 2.07 0.13; H(H) -2.46 2.56 -0.60; La -2.03 3.08 2.38; La 0.81 3.18 -3.78; O -1.61 3.36 -3.35; La -5.09 1.28 0.10; O -2.18 4.82 0.69; O -4.20 2.08 2.59", "rates": {"25 °C": {"free_energy_of_reaction_eV": 0.49}, "400 °C": {"free_energy_of_reaction_eV": 1.04}, "900 °C": {"free_energy_of_reaction_eV": 1.73}}}, "doubts": ["Some of these results are doubtful; see the notes after them."], "notes_on_the_results": {"doubts": ["With the gas taken from the path's start, the film relaxes to a form 0.98 eV over its first, so energies over the bare film may be too high by as much."]}}], "run_times": ["r²SCAN+rVV10 relaxation of the film alone, in VASP, 3 runs (110 atoms): 386 to 2,572 s each on 16 vCPUs (AMD EPYC, Intel Xeon).", "a search for the reaction's paths with the learned potential PET-MAD and D3(BJ), 3 runs (112 atoms): 7,922 to 12,046 s each on 8 vCPUs (AMD EPYC).", "r²SCAN+rVV10 search for the saddle and its two sides, in VASP, with the learned potential PET-MAD choosing the steps, 6 runs (112 atoms): 1,784 to 19,184 s each on 16 vCPUs (AMD EPYC, Intel Xeon).", "r²SCAN+rVV10 relaxation of the products, in VASP, with the learned potential PET-MAD choosing the steps, 6 runs (112 atoms): 878 to 11,113 s each on 16 vCPUs (AMD EPYC, Intel Xeon).", "single points in r²SCAN+rVV10, then rev-vdW-DF2, then r²SCAN, then PBE0-D3(BJ), in VASP, 11 runs (2 to 112 atoms): 176 to 5,763 s each on 16 vCPUs (AMD EPYC, Intel Xeon).", "r²SCAN+rVV10 vibrations of the reacting atoms, by finite differences, in VASP, 12 runs (110 to 112 atoms): 1,250 to 4,340 s each on 16 vCPUs (AMD EPYC, Intel Xeon).", "r²SCAN+rVV10 single points with no spin, opposed spins and as a triplet, in VASP, 6 runs (112 atoms): 1,777 to 5,034 s each on 16 vCPUs (AMD EPYC, Intel Xeon).", "r²SCAN+rVV10 relaxation of the film once the gas is taken out, in VASP, with the learned potential PET-MAD choosing the steps, 5 runs (110 atoms): 1,397 to 3,480 s each on 16 vCPUs (AMD EPYC, Intel Xeon).", "r²SCAN+rVV10 relaxation and vibrations of the free gas, in VASP (2 atoms): 303 s on 16 vCPUs (Intel Xeon)."]}